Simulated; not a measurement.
{"material": "amorphous SiO₂/largely crystalline HfO₂ with an oxide layer of 75% Tm and 25% In", "family": "dipole layers between amorphous silica and largely crystalline hafnia", "design": {"dopant": "Tm", "codopant": "In", "share": 25}, "added_cations_1e14_per_cm2": {"In": 1.81, "Tm": 5.44}, "method": "Learned potentials made this structure. NEP89 quenched the two films, and PET-MAD relaxed them, and then, with every mass set to 25 u, melted the middle of the stack at 5000 K, held it at 3200 K for 4.5 ps, cooled it to 1400 K in 9 ps and then to 100 K, and relaxed it. r²SCAN in our DFT code at 500 eV (PAW, Γ point, dipole correction) then relaxed it for up to 12 steps, towards 0.12 eV/Å. Atoms tagged 0 stayed where the potentials put them, and those tagged 2 moved as one body. The undoped stacks' and crystalline oxides' values were calculated beforehand in our DFT code, with the same PAW files. A threshold shift is the vacuum step of a blank, which is the same stack with a layer of HfO₂, less this stack's. The learned potential is poor for open 4f shells, so it melted Lu in place of Tm, and only the DFT relaxation tells the two apart. There Tm is trivalent, with its 4f electrons held in the core, so their levels are left out of the gap.", "check_against_measurements": "This method missed its check: for six elements, differences between mean shifts were 0.32 V off, where 0.25 was allowed and predicting no change gives 0.44. That supports a large change's direction, and not its size. The other quantities are unchecked. No measured shift was compared for In. No measured shift was compared for Tm.", "limits": "There is no silicon channel, gate metal or fixed charge, and the layer was put at the interface by hand. The potentials have no explicit long-range electrostatics. PET-MAD's energies favour large dipoles more than r²SCAN's do, so it probably exaggerates differences between layers. The slab's free faces can set its gap. The melt's height is fixed by an assumed volume for each oxide, which the added thickness mostly repeats.", "note": "This is one small glass. Its step scatters from glass to glass by 0.6 to 1.2 V, depending on the layer, so only the mean of many is a prediction. A state's shares are as our DFT code divides it among the atoms, and another division would give other shares.", "caution": "Some of these results are doubtful; see the notes after them.", "zero_of_the_shifts": "The blank only adds HfO₂ to HfO₂, which should shift nothing, yet its vacuum step lies 0.26 ± 0.05 V from that of the stack with no layer, for an unknown cause. So the zero of these shifts is unsure by about that much, and those from the blank were mostly more negative than the measured ones. This layer's mean shift is negative from the blank and positive from the stack with no layer, so the calculation doesn't show which way it moves a threshold.", "threshold_shift_of_all_cells_V": {"mean": -0.171, "standard_error": 0.075, "cells": 128, "mean_from_the_stack_with_no_layer": 0.094}, "r2SCAN": {"vacuum_step_hafnia_less_silica_eV": -2.227, "slab_gap_eV": 3.49, "highest_filled_state_shares": {"O": 0.92, "Si": 0.03, "Hf": 0.0, "Tm": 0.05, "In": 0.0}, "lowest_empty_state_shares": {"O": 0.54, "Si": 0.04, "Hf": 0.14, "Tm": 0.03, "In": 0.24}, "threshold_shift_V": 0.799, "largest_force_left_eV_per_angstrom": 0.645, "dopants": {"In": {"effective_coordination_number": 4.14, "oxygen_bond_angstrom": 2.103, "share_of_its_oxygens_on_Si": 0.33, "share_of_its_oxygens_on_Hf": 0.67}, "Tm": {"effective_coordination_number": 5.35, "oxygen_bond_angstrom": 2.185, "share_of_its_oxygens_on_Si": 0.48, "share_of_its_oxygens_on_Hf": 0.65}}, "Si_O_Si_bridges": 40, "oxygens_on_one_Si": 16, "O_O_bonds": 0}, "structure_from_the_learned_potentials": {"cell_angstrom": [10.5, 10.5, 29.0], "elements": "O Si Si Si O O O Si O O O Si Si O Si O Si Si Si O Si O O Si O O O Si Si O O O O O Si O O Si O O Si O O O O Si O O Si O O O O Si O Si O O O Si Si O O Si O O O O O O O O O O O O O O O Hf O O O Hf O O O Hf O O Hf O Hf O O O O Hf O O O Hf O O Hf O O Hf Hf Hf O O O Hf O Hf O O O O O Hf Hf Hf Hf O O O Hf Hf O O Hf O O O Hf Hf Hf O Hf O O O Tm In Tm Tm O O O O O In Tm Tm O O Tm O O O O O", "tags": "00111100000110111001000110100110001110100111110011010100111110001101111012212111111212121221211121122221122121122121221212122111122212221121222111111111111111111111", "positions_angstrom": [[3.377, 3.662, 5.823], [4.443, 4.417, 6.807], [6.914, 6.276, 9.015], [5.838, 0.271, 14.795], [10.2, 1.424, 18.227], [1.187, 5.685, 11.518], [4.053, 10.207, 8.272], [3.452, 9.07, 7.269], [10.32, 10.194, 5.637], [0.429, 7.787, 6.92], [9.6, 4.135, 7.134], [7.682, 9.063, 16.374], [4.788, 9.926, 9.771], [0.727, 4.237, 5.179], [9.954, 4.092, 15.737], [3.888, 0.213, 10.915], [0.902, 7.298, 11.285], [1.226, 7.245, 8.268], [0.24, 4.218, 8.253], [2.075, 3.195, 11.176], [5.361, 7.169, 6.751], [0.87, 9.965, 8.092], [9.397, 2.346, 5.146], [8.354, 7.451, 11.553], [0.862, 1.311, 9.84], [4.699, 8.564, 6.365], [7.806, 8.995, 11.495], [9.644, 3.925, 5.548], [10.428, 0.563, 8.767], [2.032, 8.122, 12.012], [9.086, 10.467, 9.53], [4.219, 6.012, 6.684], [7.773, 5.666, 7.779], [6.551, 6.678, 5.759], [0.618, 2.668, 10.661], [4.896, 3.047, 10.81], [10.32, 3.707, 9.707], [0.819, 9.331, 6.591], [4.616, 3.288, 15.815], [2.749, 7.837, 8.107], [1.814, 3.294, 6.026], [7.959, 6.828, 10.12], [8.936, 10.097, 16.6], [4.8, 0.231, 16.09], [0.681, 3.111, 15.368], [2.507, 4.771, 11.645], [6.019, 4.172, 6.414], [0.948, 5.666, 8.365], [7.773, 10.366, 10.533], [6.371, 10.452, 9.717], [9.992, 1.498, 7.513], [9.91, 7.502, 11.904], [1.41, 1.772, 5.616], [4.684, 4.296, 9.848], [2.364, 9.515, 6.141], [7.235, 5.285, 6.269], [4.843, 0.118, 13.522], [2.7, 1.693, 14.0], [0.717, 7.726, 9.726], [8.179, 4.91, 13.554], [8.786, 2.011, 12.538], [4.112, 3.984, 8.332], [5.928, 7.349, 8.279], [10.37, 1.303, 5.932], [6.07, 5.118, 9.725], [10.239, 2.389, 11.938], [1.483, 3.366, 7.624], [7.991, 7.509, 16.108], [7.807, 6.367, 12.781], [7.849, 1.17, 11.513], [3.578, 5.291, 10.559], [8.346, 4.826, 5.153], [8.723, 3.044, 16.042], [3.304, 5.431, 22.037], [10.303, 0.18, 22.034], [8.456, 1.558, 20.198], [6.803, 7.958, 21.846], [1.236, 4.129, 19.427], [9.534, 5.045, 14.461], [3.266, 8.271, 19.686], [4.936, 6.867, 20.15], [3.318, 4.492, 18.19], [5.113, 4.201, 19.901], [10.304, 3.957, 23.422], [4.785, 7.365, 13.764], [8.552, 2.663, 23.794], [8.624, 4.038, 19.568], [1.554, 1.294, 22.316], [5.027, 6.33, 16.363], [5.053, 7.916, 23.802], [3.304, 3.956, 23.419], [6.624, 4.325, 17.819], [5.055, 1.293, 22.316], [8.646, 9.328, 19.634], [1.296, 9.424, 19.68], [9.154, 1.115, 13.796], [3.302, 2.705, 21.833], [10.338, 8.039, 19.814], [3.249, 1.767, 18.194], [1.557, 5.104, 23.853], [3.304, 0.178, 22.03], [8.554, 6.549, 22.333], [1.553, 2.663, 23.787], [6.735, 6.856, 18.37], [1.576, 5.685, 18.04], [8.554, 10.36, 23.85], [10.304, 5.433, 22.041], [6.778, 8.201, 19.756], [10.303, 9.213, 23.429], [1.705, 0.476, 18.419], [1.587, 6.844, 20.18], [5.054, 2.662, 23.788], [10.296, 2.708, 21.835], [8.405, 0.436, 18.488], [5.054, 5.102, 23.852], [2.972, 0.19, 15.231], [10.295, 7.96, 21.847], [8.551, 7.917, 23.808], [6.957, 4.834, 14.664], [6.802, 2.706, 21.834], [1.377, 0.436, 16.391], [8.553, 1.296, 22.319], [6.74, 3.049, 19.658], [5.056, 6.545, 22.33], [6.805, 3.955, 23.421], [8.592, 6.824, 20.207], [5.123, 9.349, 19.837], [10.243, 4.796, 17.156], [6.508, 3.286, 16.014], [3.304, 9.212, 23.425], [6.806, 5.432, 22.038], [1.555, 10.358, 23.847], [10.256, 2.87, 19.773], [5.053, 10.358, 23.848], [1.551, 7.917, 23.8], [8.556, 5.104, 23.854], [4.98, 5.719, 18.356], [3.324, 3.101, 19.681], [6.804, 9.211, 23.428], [5.074, 1.685, 20.121], [1.554, 6.546, 22.33], [6.805, 0.178, 22.034], [3.301, 7.956, 21.845], [3.219, 9.674, 18.134], [8.548, 5.759, 18.24], [6.392, 6.886, 14.877], [2.741, 3.742, 15.012], [3.874, 1.856, 12.117], [6.862, 9.483, 17.775], [2.064, 5.629, 16.008], [6.852, 1.709, 18.04], [1.558, 1.652, 20.174], [8.124, 3.525, 12.739], [3.353, 7.098, 15.364], [3.959, 8.744, 12.311], [4.993, 0.37, 18.325], [3.204, 7.025, 18.129], [4.814, 8.466, 10.444], [10.002, 1.264, 15.612], [6.678, 1.612, 14.902], [10.422, 7.028, 18.145], [3.1, 4.509, 13.11], [2.678, 8.891, 14.663], [6.8, 9.452, 15.039]]}, "structure_after_r2SCAN": {"cell_angstrom": [10.5, 10.5, 29.0], "elements": "O Si Si Si O O O Si O O O Si Si O Si O Si Si Si O Si O O Si O O O Si Si O O O O O Si O O Si O O Si O O O O Si O O Si O O O O Si O Si O O O Si Si O O Si O O O O O O O O O O O O O O O Hf O O O Hf O O O Hf O O Hf O Hf O O O O Hf O O O Hf O O Hf O O Hf Hf Hf O O O Hf O Hf O O O O O Hf Hf Hf Hf O O O Hf Hf O O Hf O O O Hf Hf Hf O Hf O O O Tm In Tm Tm O O O O O In Tm Tm O O Tm O O O O O", "tags": "00111100000110111001000110100110001110100111110011010100111110001101111012212111111212121221211121122221122121122121221212122111122212221121222111111111111111111111", "positions_angstrom": [[3.377, 3.662, 5.823], [4.443, 4.417, 6.807], [6.915, 6.3, 9.005], [5.523, 0.632, 14.623], [9.697, 2.077, 17.967], [0.959, 5.693, 11.404], [4.053, 10.207, 8.272], [3.452, 9.07, 7.269], [10.32, 10.194, 5.637], [0.429, 7.787, 6.92], [9.6, 4.135, 7.134], [7.283, 9.509, 16.268], [4.766, 10.06, 9.733], [0.727, 4.237, 5.179], [9.586, 4.475, 15.615], [3.77, 0.384, 10.776], [0.76, 7.317, 11.26], [1.226, 7.245, 8.268], [0.24, 4.218, 8.253], [1.964, 3.284, 11.248], [5.361, 7.169, 6.751], [0.87, 9.965, 8.092], [9.397, 2.346, 5.146], [8.243, 7.684, 11.46], [0.748, 1.327, 9.944], [4.699, 8.564, 6.365], [7.74, 9.235, 11.407], [9.644, 3.925, 5.548], [10.428, 0.563, 8.767], [1.94, 7.97, 12.1], [9.052, 10.458, 9.432], [4.219, 6.012, 6.684], [7.773, 5.666, 7.779], [6.551, 6.678, 5.759], [0.513, 2.728, 10.706], [4.815, 3.184, 10.87], [10.26, 3.719, 9.685], [0.819, 9.331, 6.591], [4.277, 3.604, 15.835], [2.749, 7.837, 8.107], [1.814, 3.294, 6.026], [7.946, 6.977, 10.046], [8.527, 10.54, 16.493], [4.444, 0.58, 15.858], [0.306, 3.446, 15.363], [2.348, 4.902, 11.618], [6.019, 4.172, 6.414], [0.948, 5.666, 8.365], [7.727, 10.551, 10.389], [6.314, 10.611, 9.606], [9.992, 1.498, 7.513], [9.796, 7.674, 11.857], [1.41, 1.772, 5.616], [4.623, 4.391, 9.849], [2.364, 9.515, 6.141], [7.235, 5.285, 6.269], [4.763, 0.38, 13.237], [2.506, 1.877, 14.09], [0.7, 7.78, 9.708], [7.882, 5.219, 13.389], [8.538, 2.311, 12.338], [4.112, 3.984, 8.332], [5.928, 7.349, 8.279], [10.37, 1.303, 5.932], [6.025, 5.201, 9.766], [10.1, 2.618, 11.994], [1.483, 3.366, 7.624], [7.602, 7.93, 16.065], [7.582, 6.676, 12.646], [7.812, 1.49, 11.155], [3.439, 5.342, 10.515], [8.346, 4.826, 5.153], [8.334, 3.444, 15.858], [2.757, 6.227, 21.734], [9.756, 0.976, 21.731], [7.929, 2.3, 19.905], [6.255, 8.754, 21.544], [0.785, 4.855, 19.199], [9.232, 5.378, 14.3], [2.736, 8.948, 19.36], [4.389, 7.601, 19.868], [2.801, 5.085, 17.819], [4.578, 4.915, 19.574], [9.757, 4.753, 23.12], [4.613, 7.539, 13.406], [8.005, 3.459, 23.492], [8.109, 4.771, 19.35], [1.006, 2.09, 22.014], [4.49, 6.739, 16.011], [4.505, 8.712, 23.5], [2.757, 4.752, 23.117], [6.218, 4.978, 17.555], [4.508, 2.089, 22.014], [8.147, 10.05, 19.446], [0.815, 10.1, 19.384], [8.652, 1.356, 13.59], [2.755, 3.5, 21.531], [9.822, 8.709, 19.503], [2.667, 2.41, 17.874], [1.01, 5.899, 23.551], [2.756, 0.974, 21.728], [8.006, 7.345, 22.031], [1.005, 3.459, 23.485], [6.148, 7.504, 18.112], [1.089, 6.301, 17.668], [8.007, 11.156, 23.548], [9.757, 6.229, 21.739], [6.202, 8.892, 19.456], [9.755, 10.009, 23.127], [1.132, 1.137, 18.148], [1.054, 7.591, 19.924], [4.506, 3.458, 23.486], [9.749, 3.504, 21.533], [7.918, 1.096, 18.266], [4.507, 5.898, 23.55], [2.523, 0.31, 15.317], [9.747, 8.756, 21.545], [8.004, 8.713, 23.506], [6.639, 5.186, 14.479], [6.255, 3.502, 21.532], [0.77, 0.722, 16.187], [8.006, 2.092, 22.017], [6.236, 3.78, 19.363], [4.508, 7.341, 22.028], [6.258, 4.751, 23.119], [8.059, 7.557, 19.881], [4.548, 10.071, 19.512], [9.751, 5.263, 17.016], [6.163, 3.692, 15.889], [2.756, 10.007, 23.123], [6.258, 6.227, 21.736], [1.007, 11.154, 23.545], [9.746, 3.631, 19.45], [4.505, 11.154, 23.546], [1.004, 8.713, 23.498], [8.008, 5.9, 23.552], [4.438, 6.37, 18.027], [2.789, 3.78, 19.368], [6.256, 10.007, 23.126], [4.53, 2.419, 19.809], [1.006, 7.342, 22.028], [6.257, 0.974, 21.731], [2.754, 8.752, 21.543], [2.693, 10.341, 17.685], [8.021, 6.451, 17.93], [6.065, 7.25, 14.743], [2.4, 3.925, 15.019], [3.731, 1.969, 12.084], [6.398, 10.072, 17.58], [1.548, 6.03, 15.676], [6.358, 2.361, 17.763], [1.015, 2.376, 19.886], [7.891, 3.833, 12.554], [2.904, 7.14, 14.594], [3.754, 9.031, 12.184], [4.478, 1.083, 18.01], [2.69, 7.636, 17.865], [4.794, 8.628, 10.442], [9.52, 1.636, 15.38], [6.325, 1.993, 14.778], [9.945, 7.65, 17.848], [2.842, 4.878, 13.16], [2.508, 9.17, 14.416], [6.469, 9.802, 14.89]]}, "notes_on_the_results": {"known_limit": "Where our DFT code holds a lanthanide's 4f shell in the core, it uses pslibrary's PAW files with an added f projector. That projector was set by agreement with VASP, so a repeat in VASP isn't wholly independent. "}, "run_times": ["melt and quench of 2 cells with the learned potential PET-MAD, 64 runs (164 atoms): 2,062 to 6,628 s each on 4 vCPUs (AMD EPYC, Intel Xeon).", "r²SCAN relaxation in our DFT code, 128 runs (164 atoms): 166 to 1,168 s each on 16 vCPUs (AMD EPYC, Intel Xeon).", "HSE06 single point in our DFT code, 4 runs (164 atoms): 522 to 1,091 s each on 16 vCPUs (AMD EPYC, Intel Xeon)."]}